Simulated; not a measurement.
{"formula": "C13H13OP", "space_group": "Pc", "property": "electric field gradients and quadrupole couplings", "method": {"name": "r²SCAN+rVV10", "program": "dft", "known_error": "In our tests on 74 crystals, 83 quadrupole couplings of various elements lay typically 10% from the measured ones, and within 25% four times in five, though small ones can be far off."}, "notes": ["The gradients are for atoms at rest. Vzz is the tensor's principal value of largest size. A coupling is the size of eQVzz/h, for the isotope's tabulated quadrupole moment Q (Stone, IAEA, INDC(NDS)-0833, 2021). A site's number counts its element's sites in the structure's order.", "Our tests had no ²H. Where water or a CH₃, NH₃ or NH₄ group turns, a measured coupling is an average, and can be far smaller.", "The remaining notes are on the crystal's structure and ground state.", "In a crystal of molecules, the gap in r²SCAN+rVV10 was typically 35 to 45% narrower than by G₀W₀ in our tests."], "values": {"sites": {"C1": {"Vzz_1e21_V_per_m2": 3.09, "asymmetry": 0.07}, "C2": {"Vzz_1e21_V_per_m2": 2.92, "asymmetry": 0.15}, "C3": {"Vzz_1e21_V_per_m2": 3.2, "asymmetry": 0.12}, "C4": {"Vzz_1e21_V_per_m2": 2.66, "asymmetry": 0.28}, "C5": {"Vzz_1e21_V_per_m2": 3.02, "asymmetry": 0.13}, "C6": {"Vzz_1e21_V_per_m2": 2.97, "asymmetry": 0.15}, "C7": {"Vzz_1e21_V_per_m2": 2.84, "asymmetry": 0.14}, "C8": {"Vzz_1e21_V_per_m2": 2.9, "asymmetry": 0.1}, "C9": {"Vzz_1e21_V_per_m2": 2.65, "asymmetry": 0.6}, "C10": {"Vzz_1e21_V_per_m2": -0.9, "asymmetry": 0.72}, "C11": {"Vzz_1e21_V_per_m2": 2.38, "asymmetry": 0.31}, "C12": {"Vzz_1e21_V_per_m2": 3.17, "asymmetry": 0.07}, "C13": {"Vzz_1e21_V_per_m2": 3.23, "asymmetry": 0.08}, "H1": {"Vzz_1e21_V_per_m2": 2.92, "asymmetry": 0.06, "isotope": "2H", "quadrupole_coupling_size_MHz": 0.202, "highest_NQR_line_MHz": 0.154}, "H2": {"Vzz_1e21_V_per_m2": 2.85, "asymmetry": 0.06, "isotope": "2H", "quadrupole_coupling_size_MHz": 0.197, "highest_NQR_line_MHz": 0.15}, "H3": {"Vzz_1e21_V_per_m2": 2.86, "asymmetry": 0.05, "isotope": "2H", "quadrupole_coupling_size_MHz": 0.198, "highest_NQR_line_MHz": 0.151}, "H4": {"Vzz_1e21_V_per_m2": 2.93, "asymmetry": 0.06, "isotope": "2H", "quadrupole_coupling_size_MHz": 0.203, "highest_NQR_line_MHz": 0.155}, "H5": {"Vzz_1e21_V_per_m2": 2.94, "asymmetry": 0.06, "isotope": "2H", "quadrupole_coupling_size_MHz": 0.203, "highest_NQR_line_MHz": 0.155}, "H6": {"Vzz_1e21_V_per_m2": 2.85, "asymmetry": 0.06, "isotope": "2H", "quadrupole_coupling_size_MHz": 0.197, "highest_NQR_line_MHz": 0.151}, "H7": {"Vzz_1e21_V_per_m2": 2.85, "asymmetry": 0.07, "isotope": "2H", "quadrupole_coupling_size_MHz": 0.197, "highest_NQR_line_MHz": 0.151}, "H8": {"Vzz_1e21_V_per_m2": 2.84, "asymmetry": 0.06, "isotope": "2H", "quadrupole_coupling_size_MHz": 0.196, "highest_NQR_line_MHz": 0.15}, "H9": {"Vzz_1e21_V_per_m2": 2.51, "asymmetry": 0.03, "isotope": "2H", "quadrupole_coupling_size_MHz": 0.173, "highest_NQR_line_MHz": 0.131}, "H10": {"Vzz_1e21_V_per_m2": 2.56, "asymmetry": 0.03, "isotope": "2H", "quadrupole_coupling_size_MHz": 0.177, "highest_NQR_line_MHz": 0.134}, "H11": {"Vzz_1e21_V_per_m2": 1.54, "asymmetry": 0.02, "isotope": "2H", "quadrupole_coupling_size_MHz": 0.106, "highest_NQR_line_MHz": 0.08}, "H12": {"Vzz_1e21_V_per_m2": 2.76, "asymmetry": 0.08, "isotope": "2H", "quadrupole_coupling_size_MHz": 0.191, "highest_NQR_line_MHz": 0.147}, "H13": {"Vzz_1e21_V_per_m2": 2.85, "asymmetry": 0.05, "isotope": "2H", "quadrupole_coupling_size_MHz": 0.197, "highest_NQR_line_MHz": 0.15}, "P": {"Vzz_1e21_V_per_m2": -1.13, "asymmetry": 0.79}, "O": {"Vzz_1e21_V_per_m2": 8.49, "asymmetry": 0.07, "Vzz_axis": "towards a neighbouring P", "isotope": "17O", "quadrupole_coupling_size_MHz": 5.25, "highest_NQR_line_MHz": 1.57}}}, "structure": {"cell": {"a": 12.771, "b": 5.603, "c": 7.744, "beta": 108.87}, "sites": [["C", "2a", 0, 0.02, 0], ["C", "2a", 0.0185, 0.4025, 0.8701], ["C", "2a", 0.0638, 0.1846, 0.9437], ["C", "2a", 0.278, 0.2756, 0.6867], ["C", "2a", 0.3302, 0.446, 0.6124], ["C", "2a", 0.335, 0.0709, 0.7664], ["C", "2a", 0.4392, 0.414, 0.6188], ["C", "2a", 0.4441, 0.0386, 0.7725], ["C", "2a", 0.4974, 0.21, 0.7], ["C", "2a", 0.6164, 0.1774, 0.7138], ["C", "2a", 0.8454, 0.2899, 0.9105], ["C", "2a", 0.8908, 0.0709, 0.9834], ["C", "2a", 0.9093, 0.4552, 0.8541], ["H", "2a", 0.035, 0.1497, 0.5565], ["H", "2a", 0.0677, 0.4681, 0.3256], ["H", "2a", 0.1488, 0.1404, 0.9569], ["H", "2a", 0.1934, 0.3046, 0.6833], ["H", "2a", 0.2867, 0.3939, 0.0505], ["H", "2a", 0.2955, 0.0642, 0.3249], ["H", "2a", 0.4793, 0.4516, 0.0609], ["H", "2a", 0.4882, 0.1225, 0.3318], ["H", "2a", 0.6326, 0.2276, 0.5878], ["H", "2a", 0.6435, -0.0069, 0.7493], ["H", "2a", 0.6919, 0.2747, 0.0528], ["H", "2a", 0.8412, 0.0597, 0.5263], ["H", "2a", 0.8737, 0.3739, 0.3004], ["P", "2a", 0.7051, 0.3661, 0.8906], ["O", "2a", 0.6828, 0.3721, 0.3656]], "relaxed_in": "r²SCAN+rVV10", "starting_structure": "a measured one from the Crystallography Open Database"}, "ground_state": {"method": "r²SCAN+rVV10", "program": "dft", "energy_above_hull_meV_per_atom": 141, "magnetic_order": "none"}, "notes_on_the_results": {"notes": ["Among the atoms of O, Vzz lies along 2 different directions.", "By Löwdin's projections, O's p orbital along the axis of Vzz holds 1.54 electrons, and the two across it 1.77 each on average. These counts move charge from anions to cations, so they compare only between sites with like neighbours, and to about 0.03 electron. In our tests such counts followed large changes of a gradient, but not always those of about 10%.", "The remaining notes are on the crystal's structure and ground state.", "Its volume ends 8% smaller than in the measured structure from which it began. The calculation leaves out thermal and zero-point expansion."]}, "run_times": {"this_property": ["r²SCAN+rVV10 single point with electric field gradients (56 atoms, 80 k-points): 28 s on 16 vCPUs (AMD EPYC).", "r²SCAN+rVV10 single point (56 atoms, 80 k-points): 54 s on 16 vCPUs (AMD EPYC).", "Together these used 22 vCPU-minutes."]}}